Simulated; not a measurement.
{"formula": "LaNi3Cu", "space_group": "Imma", "property": "orbital make-up of the electronic states", "method": {"name": "r²SCAN, with Löwdin's projections of the states", "program": "our DFT code", "known_error": "In our tests on 61 crystals, our DFT code and VASP agreed within 0.05 eV on a centre and 1 point on a share nine times in ten, but another choice of orbitals often changes a share by 10 to 60% of itself, and typically moves a centre by 0.1 eV, or by 0.3 for an early metal's d and 0.7 for a metal's p."}, "notes": ["Our DFT code projects the states on free atoms' orbitals, made orthogonal by Löwdin's method, and our own script averages over energy, so counts and shares are approximate.", "A shell's centre is the mean energy of the middle 80% of its filled states, over all its element's atoms, and its marks are the means around their 10% and 90% points. Its count includes its share of the bonds, so a formally empty shell has one too.", "Energies are from the Fermi level, and states are counted down to −12 eV, or −17 for La 5d. A shell may have gaps between its marks, so its centre is a mean and needn't be a level. Weight in a distant band can pull a mark far out, and the centre too.", "Densities of states are of both spins, and are converged to about 5%, except beside narrow peaks and in dips. Those at the Fermi level are averaged over about 0.1 eV, so beside a steep edge they take in its tail.", "The rest of the states lies in shells that aren't named, such as most elements' outer s, or in no orbital, as between the atoms. Most metals' empty p shells aren't projected on, so their neighbours' counts and shares take in part of that weight.", "The d shell of La is wide enough to take in part of the neighbours' states, so its weight in the filled states and at the Fermi level can be too high.", "The f shell of La is empty in the free atom, so its count is mixed in from other states, and its weight in the filled states and at the Fermi level depends much on the projection."], "caution": "The crystal's structure or ground state is in some doubt; see the notes after the results.", "values": {"filled_shells": {"La 5d": {"electrons_per_atom": 2.3, "centre_eV": -2.48, "lower_mark_eV": -4.8, "upper_mark_eV": -0.7}, "La 4f": {"electrons_per_atom": 0.2, "centre_eV": -1.65, "lower_mark_eV": -3.5, "upper_mark_eV": -0.4}, "Ni 3d": {"electrons_per_atom": 8.9, "centre_eV": -1.71, "lower_mark_eV": -3.3, "upper_mark_eV": -0.5}, "Cu 3d": {"electrons_per_atom": 9.7, "centre_eV": -3.1, "lower_mark_eV": -3.9, "upper_mark_eV": -1.6}}, "states_at_the_fermi_level_per_eV_per_atom": 0.58, "mean_states_per_eV_per_atom_in_ranges_from_the_fermi_level": {"−1.5 to 0 eV": 2.01, "−0.3 to 0 eV": 0.89, "0 to 0.3 eV": 0.5, "0 to 1.5 eV": 0.57}, "shares_at_the_fermi_level_percent": {"Ni 3d": 68, "La 5d": 9, "Cu 3d": 5, "La 4f": 1, "the rest": 17}, "states_at_the_fermi_level_per_eV_per_atom_of_its_element": {"La 5d": 0.26, "La 4f": 0.041, "Ni 3d": 0.66, "Cu 3d": 0.14}}, "structure": {"cell": {"a": 4.747, "b": 8.208, "c": 8.25}, "sites": [["La", "4e", 0, 0.25, 0.452], ["Ni", "4e", 0, 0.25, 0.8211], ["Ni", "8g", 0.25, 0.5128, 0.25], ["Cu", "4a", 0, 0, 0]], "relaxed_in": "r²SCAN", "starting_structure": "a calculated one from the Alexandria database"}, "ground_state": {"method": "r²SCAN", "program": "our DFT code", "energy_above_hull_meV_per_atom": 65, "magnetic_order": "ferromagnetic", "kind_of_order_is_decided_in_this_method": false}, "notes_on_the_results": {"notes": ["Within 1.5 eV of the Fermi level the density of states, per eV and atom and averaged over about 0.1 eV, is highest (2.67) at −1.10 eV. Within 1.5 eV of the Fermi level it is lowest (0.30) at +0.80 eV.", "The remaining notes are on the crystal's structure and ground state.", "The magnetic order is undecided, since the lowest states are too close to rank with confidence. DFT often gives a metal weak moments that the real one lacks, so this one's may not be real."]}, "run_times": {"this_property": ["Our DFT code, r²SCAN single point with density of states (10 atoms, 9×9×9 k-mesh, 16×16×16 k-mesh for the density of states, spin-polarised): 3.3 min on 16 vCPUs (Intel Xeon)."]}}